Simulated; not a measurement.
{"formula": "Ba2Cu2Ga", "space_group": "Immm", "property": "electric field gradients and quadrupole couplings", "method": {"name": "r²SCAN", "program": "dft", "known_error": "In our tests on 74 crystals, 83 quadrupole couplings of various elements lay typically 10% from the measured ones, and within 25% four times in five, though small ones can be far off."}, "notes": ["The gradients are for atoms at rest. Vzz is the tensor's principal value of largest size. A coupling is the size of eQVzz/h, for the isotope's tabulated quadrupole moment Q (Stone, IAEA, INDC(NDS)-0833, 2021)."], "caution": "Some of these results are doubtful; see the notes after them.", "structure": {"cell": {"a": 4.395, "b": 6.24, "c": 10.027}, "sites": [["Ba", "4i", 0, 0, 0.3198], ["Cu", "4g", 0, 0.1933, 0], ["Ga", "2b", 0, 0.5, 0.5]], "relaxed_in": "r²SCAN", "starting_structure": "a calculated one from the Alexandria database"}, "values": {"sites": {"Ba": {"Vzz_1e21_V_per_m2": -2.63, "asymmetry": 0.17, "isotope": "137Ba", "quadrupole_coupling_size_MHz": 15.0, "highest_NQR_line_MHz": 7.53}, "Cu": {"Vzz_1e21_V_per_m2": 4.26, "asymmetry": 0.59, "Vzz_axis": "along c", "isotope": "63Cu", "quadrupole_coupling_size_MHz": 22.7, "highest_NQR_line_MHz": 12.0}, "Ga": {"Vzz_1e21_V_per_m2": 3.76, "asymmetry": 0.93, "isotope": "69Ga", "quadrupole_coupling_size_MHz": 15.5, "highest_NQR_line_MHz": 8.81}}}, "ground_state": {"method": "r²SCAN", "program": "dft", "energy_above_hull_meV_per_atom": 54, "magnetic_order": "none"}, "notes_on_the_results": {"notes": ["By Löwdin's projections, Cu's d orbitals hold 9.76 electrons, and dxy + dx²−y² − (dxz + dyz)/2 − dz² is −0.02, with z along the axis of Vzz. These counts move charge from anions to cations, so they compare only between sites with like neighbours, and to about 0.03 electron. A positive imbalance makes Vzz more positive, but uneven p orbitals, which aren't counted, often outweigh it.", "At Ba and Ga, a coarser mesh of k-points may change the gradient by up to a quarter, or by 0.04 × 10²¹ V/m² where it is small.", "Where the asymmetry is near 1, Vzz's sign and axis say little.", "The remaining notes are on the crystal's structure and ground state.", "Another structure of this formula, one from Alexandria in space group R-3m, lies 24 meV per atom below the crystal."]}, "run_times": {"this_property": ["r²SCAN single point with electric field gradients (5 atoms, 3,000 k-points): 14 s on 16 vCPUs (AMD EPYC).", "r²SCAN single point with electric field gradients (5 atoms, 1,536 k-points): 35 s on 4 vCPUs (AMD EPYC).", "r²SCAN single point (5 atoms, 648 k-points): 22 s on 4 vCPUs (AMD EPYC).", "Together these used 7.5 vCPU-minutes."]}}